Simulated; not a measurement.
{"formula": "Ba3V2O7", "space_group": "I4/mmm", "property": "relaxed structure and formation energy", "method": {"name": "r²SCAN+U (U = 1 eV on V)", "program": "dft", "known_error": "On oxides and halides with a U in our tests, it missed measured formation enthalpies by 0.03 eV per atom and volumes by 1% on average. Its competing phases and elements may have used any of our builds. Put on one zero, their energies agreed within 0.13 meV per atom in nine of ten, but about one magnetic run in fifty ended in another state."}, "notes": ["A learned potential took the relaxation's first steps, and DFT finished it. No distortion of lower symmetry was looked for, except any that an order of spins or orbitals brings, so the crystal may be unstable against one.", "The hull is built from a list of measured and predicted phases of these elements, in the same method. Most of those were relaxed by a learned potential and then loosely by DFT, which in a few left the potential's cell as it was.", "The energies of the metals with a U, and of O₂, F₂ and Cl₂, each have a shift that is fitted to measured formation enthalpies.", "A label such as Ba1 counts that element's sites, in the structure's order.", "The formation energy is relative to bcc Ba, V's fitted energy and O₂'s fitted energy.", "Our list of phases has no other structure of this formula, so none was compared.", "Its gap is called direct or indirect in the zone of the magnetic cell, which is twice as large as the crystal's primitive cell and folds its bands.", "In our tests on six oxides and oxyhalides of Ti or V with one d electron, the gap in r²SCAN with a U was 0.1 to 0.7 eV too narrow in three, but about 0.8 too wide in the three whose measured gaps are only 0.1 to 0.2 eV.", "r²SCAN+U can choose the wrong magnetic order, or give one to a crystal that really has none.", "A U can give moments to a compound with one d electron that really has none, as it does the metal SrVO₃, and VO₂, whose ions really pair."], "caution": "Some of these results are doubtful; see the notes after them.", "values": {"formation_energy_eV_per_atom": -2.909, "energy_above_hull_meV_per_atom": 52, "band_gap_eV": 0.72, "gap_is_direct": false, "least_direct_gap_eV": 0.77, "density_g_per_cm3": 6.17, "volume_Å3_per_atom": 14.04, "magnetic_order": "antiferromagnetic", "kind_of_order_is_decided_in_this_method": true, "net_moment_μB_per_formula_unit": 0.0, "dimensions_of_bonding": 3, "is_polar": false, "nearest_neighbours_Å": {"V–O": 1.83, "Ba–O": 2.69}, "neighbours": {"Ba1": "12 O (8 at 2.80 and 4 at 2.85 Å) [BaO₁₂ cuboctahedron]", "Ba2": "9 O (4 at 2.69 and 5 at 2.85 Å)", "V": "6 O (1 at 1.83, 1 at 1.96 and 4 at 2.02 Å) [VO₆ octahedron]", "O1": "2 V at 1.96 Å (180° apart) and 4 Ba at 2.85 Å", "O2": "1 V at 1.83 Å and 5 Ba at 2.85 Å", "O3": "2 V at 2.02 Å (179° apart) and 4 Ba (2 at 2.69 and 2 at 2.80 Å)"}, "shortest_distances_of_other_pairs_Å": {"Ba–V": 3.35, "Ba–Ba": 3.72, "V–V": 3.92}, "lowest_mixture_of_other_formulas": [{"formula": "Ba3V2O8", "space_group": "R-3m", "share_of_atoms": 0.542, "formation_energy_eV_per_atom": -3.077, "structure_is_from": "the Materials Project"}, {"formula": "Ba2VO4", "space_group": "P2_1/c", "share_of_atoms": 0.438, "formation_energy_eV_per_atom": -2.958, "structure_is_from": "the Materials Project"}, {"formula": "V", "share_of_atoms": 0.021}], "energy_above_that_mixture_meV_per_atom": 52}, "structure": {"cell": {"a": 4.03, "c": 20.74}, "sites": [["Ba", "2a", 0, 0, 0], ["Ba", "4e", 0, 0, 0.1796], ["V", "4e", 0, 0, 0.4054], ["O", "2b", 0, 0, 0.5], ["O", "4e", 0, 0, 0.3169], ["O", "8g", 0, 0.5, 0.0938]], "relaxed_in": "r²SCAN+U (U = 1 eV on V)", "before_relaxation": {"source": "a calculated one from the Open Quantum Materials Database", "space_group": "I4/mmm", "cell": {"a": 4.044, "c": 20.696}, "sites": [["Ba", "2a", 0, 0, 0], ["Ba", "4e", 0, 0, 0.1812], ["V", "4e", 0, 0, 0.4047], ["O", "2b", 0, 0, 0.5], ["O", "4e", 0, 0, 0.3143], ["O", "8g", 0, 0.5, 0.0946]]}}, "notes_on_the_results": {"notes": ["Through its 12 O, Ba1 shares faces with 6 Ba and 8 V, and corners with 12 Ba. Through its 9 O, Ba2 shares faces with 5 Ba and 4 V, edges with 4 Ba, and corners with 8 Ba and 1 V. Through its 6 O, V shares faces with 8 Ba, and corners with 1 Ba and 5 V (V–O–V 179 to 180°).", "The relaxed crystal is itself among the listed phases, one built by analogy with a form of Ca₃V₂O₇.", "The lowest calculated mixture of competing phases rests on the fitted energy of V, with which that metal's compounds are usually off by 0.1 eV for each of its atoms, and seldom by over 0.3. Alloys and other metal-rich compounds of V are left out in r²SCAN+U, and one of them might lower the mixture.", "Occupations of the d shells' natural orbitals, out of 1 for each spin, with U = 1 eV on V: V, majority 0.98, 0.36, 0.28, 0.24 × 2 and minority 0.31, 0.27, 0.19 × 2, 0.15.", "The electrons with a U may settle in several states, and this is the lowest that a search found in this cell."]}, "run_times": {"relaxation_and_ground_state": ["The learned potential PET-OMat, first guess at the structure, which DFT may not use (12 atoms): 8 s on 4 vCPUs (AMD EPYC).", "r²SCAN+U single point, 16 runs: from 6 s (12 atoms, 100 k-points, light settings) to 35 s (24 atoms, 128 k-points, spin-polarised) on 4 vCPUs, summing to 4.5 min.", "r²SCAN+U single point (24 atoms, 100 k-points, spin-polarised, light settings): 13 s on 16 vCPUs (Intel Xeon).", "r²SCAN+U search for the lowest filling of the orbitals, 2 runs (spin-polarised, light settings): 11 s (24 atoms, 15 k-points) and 1.9 min (12 atoms, 25 k-points) on 4 vCPUs (Intel Xeon 6975P-C).", "r²SCAN+U relaxation, 2 runs (spin-polarised): 28 s (12 atoms, 243 k-points, 6 steps) and 42 s (24 atoms, 128 k-points, 4 steps) on 4 vCPUs.", "r²SCAN+U single point with band energies, 2 runs (24 atoms, 128 k-points, spin-polarised): 51 s (bands at 30 k-points) and 64 s (bands at 83 k-points) on 4 vCPUs (AMD EPYC 9R45).", "r²SCAN+U single point with band energies (24 atoms, 128 k-points, bands at 20 k-points, spin-polarised): 3 s on one H100 GPU.", "Together these used 43 vCPU-minutes and 3 s of an H100."]}}